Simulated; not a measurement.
{"formula": "C16H17NO4S2", "space_group": "P-1", "property": "spin–orbit splittings at the band edges", "method": {"name": "r²SCAN with spin–orbit coupling", "program": "dft", "known_error": "In our tests on 11 semiconductors with no atom heavier than tellurium, r²SCAN's split-off energies were typically 5% under the measured ones (in Carrier and Wei, arXiv:cond-mat/0403409), while its gaps are usually too narrow, and its spin splittings have had only one test against measurement (Sakano et al., arXiv:1205.3005)."}, "notes": ["The bands, and so the gap, were made self-consistent with spin–orbit coupling, with no atom moved.", "The crystal has an inversion, which with time reversal keeps every level twofold, so no band's spins are split.", "Coordinates of k are in the reciprocal axes of the conventional cell.", "The remaining notes are on the crystal's structure and ground state.", "In a crystal of molecules, the gap in r²SCAN+rVV10 was typically 35 to 45% narrower than by G₀W₀ in our tests."], "structure": {"cell": {"a": 6.875, "b": 7.87, "c": 14.485, "alpha": 75.49, "beta": 87.05, "gamma": 77.88}, "sites": [["C", "2i", 0.0185, 0.2948, 0.4009], ["C", "2i", 0.0306, 0.9649, 0.6479], ["C", "2i", 0.0622, 0.6301, 0.1255], ["C", "2i", 0.0676, 0.2148, 0.9429], ["C", "2i", 0.0837, 0.1646, 0.3496], ["C", "2i", 0.1567, 0.7018, 0.5465], ["C", "2i", 0.2048, 0.9621, 0.5953], ["C", "2i", 0.2096, 0.4895, 0.8106], ["C", "2i", 0.2673, 0.1698, 0.2979], ["C", "2i", 0.2529, 0.2261, 0.633], ["C", "2i", 0.2682, 0.8293, 0.545], ["C", "2i", 0.2878, 0.4433, 0.3448], ["C", "2i", 0.3492, 0.0314, 0.2444], ["C", "2i", 0.349, 0.1954, 0.0472], ["C", "2i", 0.3632, 0.3047, 0.2963], ["C", "2i", 0.3545, 0.3443, 0.8773], ["H", "2i", 0.0218, 0.9304, 0.3153], ["H", "2i", 0.0156, 0.8213, 0.9917], ["H", "2i", 0.1137, 0.5178, 0.0918], ["H", "2i", 0.1059, 0.0986, 0.9117], ["H", "2i", 0.1094, 0.3051, 0.6041], ["H", "2i", 0.1912, 0.6743, 0.1447], ["H", "2i", 0.1594, 0.6053, 0.8418], ["H", "2i", 0.2023, 0.6023, 0.5057], ["H", "2i", 0.2371, 0.1741, 0.7099], ["H", "2i", 0.2839, 0.5321, 0.7429], ["H", "2i", 0.3402, 0.8959, 0.2846], ["H", "2i", 0.365, 0.3086, 0.62], ["H", "2i", 0.4037, 0.8322, 0.5035], ["H", "2i", 0.4233, 0.2389, 0.8416], ["H", "2i", 0.4711, 0.401, 0.8988], ["H", "2i", 0.4991, 0.3137, 0.2562], ["H", "2i", 0.5025, 0.0368, 0.2224], ["O", "2i", 0.0418, 0.4272, 0.7893], ["O", "2i", 0.1244, 0.4228, 0.4019], ["O", "2i", 0.322, 0.0839, 0.5872], ["O", "2i", 0.3573, 0.5752, 0.3415], ["N", "2i", 0.2531, 0.2623, 0.9632], ["S", "2i", 0.2087, 0.0699, 0.1358], ["S", "2i", 0.4241, 0.7773, 0.9327]], "relaxed_in": "r²SCAN+rVV10", "starting_structure": "a measured one from the Crystallography Open Database"}, "values": {"r²SCAN_gap_without_the_coupling_eV": 2.37, "r²SCAN_gap_with_the_coupling_eV": 2.37, "valence_top_at": "zone-boundary point k = (0, 0, 0.5)", "conduction_bottom_at": "zone-boundary point k = (0, 0, 0.5)", "valence_spin_splitting_meV": 0, "valence_spin_splitting_coefficient_α_eV_Å": 0, "conduction_spin_splitting_meV": 0, "conduction_spin_splitting_coefficient_α_eV_Å": 0}, "ground_state": {"method": "r²SCAN+rVV10", "program": "dft", "energy_above_hull_meV_per_atom": 218, "magnetic_order": "none"}, "notes_on_the_results": {"notes": ["Without the coupling, neither edge is a threefold level that lies clear of the other bands, so no split-off energy is given.", "The remaining notes are on the crystal's structure and ground state.", "Its volume ends 6% smaller than in the measured structure from which it began. The calculation leaves out thermal and zero-point expansion."]}, "run_times": {"this_property": ["r²SCAN single point, 2 runs (80 atoms): 18 s (18 k-points) and 56 s (60 k-points) on 16 vCPUs (Intel Xeon).", "r²SCAN single point with band energies, 2 runs (80 atoms, 18 k-points): 33 s (bands at 38 k-points) and 1.8 min (bands at 94 k-points) on 16 vCPUs (Intel Xeon).", "r²SCAN+SOC single point with band energies (80 atoms, 18 k-points, with a search for the band edges over many further k-points): 54 s on 16 vCPUs (Intel Xeon).", "Together these used 72 vCPU-minutes."]}}